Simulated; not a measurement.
{"formula": "TiCuIn2", "space_group": "P4/mmm", "property": "relaxed structure and formation energy", "method": {"name": "r²SCAN", "program": "dft", "known_error": "On alloys and other crystals with few anions or none in our tests, it missed measured formation enthalpies by 0.05 eV per atom and volumes by 1.5% on average. Its competing phases and elements may have used any of our builds. Put on one zero, their energies agreed within 0.13 meV per atom in nine of ten, but about one magnetic run in fifty ended in another state."}, "notes": ["A learned potential took the relaxation's first steps, and DFT finished it. No distortion of lower symmetry was looked for, except any that an order of spins or orbitals brings, so the crystal may be unstable against one.", "The hull is built from a list of measured and predicted phases of these elements, in the same method. Most of those were relaxed by a learned potential and then loosely by DFT, which in a few left the potential's cell as it was.", "In our tests the cohesive energies of 22 transition metals missed by 0.4 eV per atom on average, and a compound carries its elements' errors in proportion.", "The states at the Fermi level are averaged over about 0.1 eV.", "The formation energy is relative to ω-Ti (lower in r²SCAN than its usual form), fcc Cu and tetragonal In.", "Our list of phases has no other structure of this formula, so none was compared."], "caution": "Some of these results are doubtful; see the notes after them.", "structure": {"cell": {"a": 4.232, "c": 3.973}, "sites": [["Ti", "1a", 0, 0, 0], ["Cu", "1c", 0.5, 0.5, 0], ["In", "2e", 0, 0.5, 0.5]], "relaxed_in": "r²SCAN", "before_relaxation": {"source": "a calculated one from the Alexandria database", "space_group": "P4/mmm", "cell": {"a": 4.265, "c": 4.022}, "sites": [["Ti", "1a", 0, 0, 0], ["Cu", "1c", 0.5, 0.5, 0], ["In", "2e", 0, 0.5, 0.5]]}}, "values": {"formation_energy_eV_per_atom": -0.141, "energy_above_hull_meV_per_atom": 59, "cohesive_energy_eV_per_atom": 3.48, "band_gap_eV": 0.0, "states_at_fermi_level_per_eV_per_atom": 0.41, "unenhanced_sommerfeld_coefficient_mJ_per_K2_per_mol_of_atoms": 0.98, "density_g_per_cm3": 7.96, "volume_Å3_per_atom": 17.79, "magnetic_order": "antiferromagnetic", "kind_of_order_is_decided_in_this_method": false, "net_moment_μB_per_formula_unit": 0.0, "dimensions_of_bonding": 3, "is_polar": false, "nearest_neighbours_Å": {"Cu–In": 2.9, "Ti–In": 2.9}, "neighbours": {"Ti": "8 In at 2.90 Å and 4 Cu at 2.99 Å [cuboctahedron]", "Cu": "8 In at 2.90 Å and 4 Ti at 2.99 Å [cuboctahedron]", "In": "4 Ti at 2.90 Å, 4 Cu at 2.90 Å and 4 In at 2.99 Å [cuboctahedron]"}, "shortest_distances_of_other_pairs_Å": {"Ti–Ti": 3.97, "Cu–Cu": 3.97}, "lowest_mixture_of_other_formulas": [{"formula": "Ti2In5", "space_group": "P4/mbm", "share_of_atoms": 0.656, "formation_energy_eV_per_atom": -0.251, "structure_is_from": "the Materials Project"}, {"formula": "Cu", "share_of_atoms": 0.188}, {"formula": "Ti2Cu2In", "space_group": "P4_2/mnm", "share_of_atoms": 0.156, "formation_energy_eV_per_atom": -0.223, "structure_is_by_analogy": true}], "energy_above_that_mixture_meV_per_atom": 59}, "notes_on_the_results": {"notes": ["The magnetic order is undecided, since the lowest states are too close to rank with confidence. Only some starts reach its moments, and DFT often gives such a metal moments that the real one lacks, so this one's may not be real."]}, "run_times": {"relaxation_and_ground_state": ["The learned potential PET-MAD, first guess at the structure, which DFT may not use (4 atoms): 12 s on 4 vCPUs (AMD EPYC).", "r²SCAN single point, 11 runs: from 6 s (4 atoms, 432 k-points, light settings) to 19 s (8 atoms, 216 k-points, spin-polarised, light settings) on 4 vCPUs (AMD EPYC), summing to 2.2 min.", "r²SCAN single point (8 atoms, 1,408 k-points, spin-polarised): 15 s on 16 vCPUs (AMD EPYC).", "r²SCAN relaxation, 2 runs (4 atoms): 10 s (504 k-points, 5 steps) and 15 s (588 k-points, 4 steps) on 4 vCPUs (AMD EPYC).", "r²SCAN relaxation (4 atoms, 2,816 k-points, 5 steps): 13 s on 16 vCPUs (AMD EPYC).", "r²SCAN single point with band energies (8 atoms, 1,408 k-points, bands at 163 k-points, spin-polarised): 20 s on 16 vCPUs (AMD EPYC).", "Together these used 24 vCPU-minutes."]}}